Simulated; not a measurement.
{"material": "amorphous SiO₂/largely crystalline HfO₂ with an oxide layer of 75% Y and 25% La", "family": "dipole layers between amorphous silica and largely crystalline hafnia", "design": {"dopant": "Y", "codopant": "La", "share": 25}, "added_cations_1e14_per_cm2": {"La": 1.81, "Y": 5.44}, "method": "Learned potentials made this structure. NEP89 quenched the two films, and PET-MAD relaxed them, and then, with every mass set to 25 u, melted the middle of the stack at 5000 K, held it at 3200 K for 4.5 ps, cooled it to 1400 K in 9 ps and then to 100 K, and relaxed it. r²SCAN at 500 eV (PAW, Γ point, dipole correction) then relaxed it for up to 12 steps, towards 0.12 eV/Å. Atoms tagged 0 stayed where the potentials put them, and those tagged 2 moved as one body. The undoped stacks' and crystalline oxides' values were calculated beforehand in the DFT code, with the same PAW files. A threshold shift is the vacuum step of a blank, which is the same stack with a layer of HfO₂, less this stack's.", "check_against_measurements": "This method missed its check: for six elements, differences between mean shifts were 0.32 V off, where 0.25 was allowed and predicting no change gives 0.44. That supports a large change's direction, and not its size. The other quantities are unchecked. Measured with Y alone, in other stacks: −0.14 V for 0.1 nm of its oxide, and −0.22 V for 0.7 nm (Zheng et al., IEEE Transactions on Electron Devices, 2022).", "limits": "There is no silicon channel, gate metal or fixed charge, and the layer was put at the interface by hand. The potentials have no explicit long-range electrostatics. PET-MAD's energies favour large dipoles more than r²SCAN's do, so it probably exaggerates differences between layers. The slab's free faces can set its gap. The melt's height is fixed by an assumed volume for each oxide, which the added thickness mostly repeats.", "note": "This is one small glass. Its step scatters from glass to glass by 0.6 to 1.2 V, depending on the layer, so only the mean of many is a prediction. A state's shares are as the DFT code divides it among the atoms, and another division would give other shares.", "zero_of_the_shifts": "The blank only adds HfO₂ to HfO₂, which should shift nothing, yet its vacuum step lies 0.26 ± 0.05 V from that of the stack with no layer, for an unknown cause. So the zero of these shifts is unsure by about that much, and those from the blank were mostly more negative than the measured ones.", "threshold_shift_of_all_cells_V": {"mean": -0.357, "standard_error": 0.072, "cells": 128, "mean_from_the_stack_with_no_layer": -0.092}, "r2SCAN": {"vacuum_step_hafnia_less_silica_eV": -0.01, "slab_gap_eV": 3.736, "highest_filled_state_shares": {"O": 0.95, "Si": 0.0, "Hf": 0.05, "Y": 0.0, "La": 0.01}, "lowest_empty_state_shares": {"O": 0.67, "Si": 0.22, "Hf": 0.0, "Y": 0.1, "La": 0.0}, "threshold_shift_V": -1.635, "largest_force_left_eV_per_angstrom": 0.093, "dopants": {"La": {"effective_coordination_number": 5.75, "oxygen_bond_angstrom": 2.437, "share_of_its_oxygens_on_Si": 0.36, "share_of_its_oxygens_on_Hf": 0.71}, "Y": {"effective_coordination_number": 4.66, "oxygen_bond_angstrom": 2.209, "share_of_its_oxygens_on_Si": 0.57, "share_of_its_oxygens_on_Hf": 0.43}}, "Si_O_Si_bridges": 41, "oxygens_on_one_Si": 14, "O_O_bonds": 0}, "structure_from_the_learned_potentials": {"cell_angstrom": [10.5, 10.5, 29.0], "elements": "O O O O O O Si Si Si O O O Si O Si Si Si Si O O O O O Si O O O Si O O Si O O O Si O O O Si O O Si O O O O O Si Si O Si O O O O O Si O O Si O Si O Si Si Si O O Si O O O O Hf Hf O Hf Hf O O Hf O O O Hf O O O O O O O Hf O Hf O O O O O Hf Hf O O O Hf Hf Hf O Hf O Hf O O O Hf O Hf O O O O O Hf O O O O O Hf O O Hf O Hf O O O Hf O O Hf Hf O O O Y O O O La O O O Y O Y O Y O Y Y O La", "tags": "11001100000011010001100001110101101101101100000100001011100001010101011112222112122221212122212121222122211211112112121221211112221211111111221211111111111111111111", "positions_angstrom": [[1.692, 8.476, 16.298], [3.065, 5.543, 10.602], [2.245, 6.961, 5.818], [9.739, 0.756, 5.032], [10.226, 1.91, 10.399], [6.794, 10.234, 10.238], [4.377, 3.445, 6.6], [8.325, 4.834, 6.38], [2.793, 5.748, 6.746], [3.972, 4.904, 5.967], [1.731, 2.239, 8.67], [9.006, 8.667, 5.359], [3.452, 0.518, 11.462], [3.223, 9.553, 12.156], [6.05, 4.673, 8.608], [7.134, 9.418, 11.628], [5.438, 9.182, 6.436], [8.047, 7.608, 6.156], [8.058, 1.578, 6.802], [3.831, 4.104, 12.644], [4.008, 7.916, 10.262], [2.16, 9.079, 7.569], [0.265, 2.458, 6.608], [9.608, 6.411, 8.391], [4.755, 3.789, 8.16], [9.038, 4.123, 11.846], [3.797, 6.902, 12.678], [1.028, 1.176, 9.783], [3.973, 8.956, 5.76], [5.538, 1.313, 15.988], [6.451, 1.424, 6.68], [6.978, 3.898, 9.642], [10.47, 7.105, 17.86], [10.213, 9.863, 7.239], [0.365, 5.713, 14.023], [1.677, 5.387, 13.061], [1.187, 9.284, 5.161], [5.49, 5.996, 9.365], [3.363, 2.774, 13.473], [9.506, 5.06, 7.492], [9.415, 5.905, 9.877], [0.337, 7.623, 16.35], [5.422, 9.258, 8.079], [1.712, 4.614, 7.218], [3.032, 2.526, 6.486], [6.487, 8.022, 6.03], [5.645, 2.652, 5.968], [3.944, 6.457, 9.55], [9.346, 2.083, 5.942], [3.34, 6.514, 8.059], [2.411, 8.58, 6.033], [6.914, 4.845, 7.227], [5.629, 8.837, 12.212], [8.411, 7.38, 7.765], [0.789, 10.066, 9.439], [7.491, 10.356, 12.906], [3.069, 5.489, 12.249], [0.404, 7.352, 8.162], [8.251, 6.157, 5.443], [1.647, 2.975, 7.24], [6.047, 0.08, 5.876], [4.157, 8.248, 11.841], [5.942, 1.275, 8.213], [5.097, 2.86, 16.16], [10.173, 9.781, 5.618], [5.618, 10.494, 9.164], [8.738, 3.546, 5.458], [4.338, 0.369, 10.119], [0.667, 8.96, 8.182], [6.295, 3.906, 15.909], [2.065, 1.194, 11.052], [4.105, 1.439, 12.715], [0.004, 4.133, 17.949], [2.186, 4.334, 22.436], [9.183, 4.328, 22.442], [0.434, 0.193, 22.144], [0.44, 6.918, 23.538], [3.835, 2.834, 19.782], [7.23, 6.678, 13.929], [7.437, 5.443, 22.157], [7.564, 8.012, 19.89], [7.437, 0.194, 22.151], [5.689, 5.774, 23.968], [0.419, 2.915, 21.953], [3.936, 1.665, 23.537], [9.505, 1.715, 19.715], [2.184, 0.525, 23.954], [7.004, 9.419, 15.493], [5.683, 2.962, 23.922], [1.671, 2.128, 18.006], [2.194, 8.218, 23.9], [3.953, 8.167, 21.949], [0.43, 1.666, 23.536], [4.176, 1.033, 18.902], [3.944, 6.92, 23.537], [8.884, 1.084, 16.793], [9.19, 8.215, 23.914], [8.384, 5.746, 16.584], [2.19, 5.778, 23.96], [2.178, 2.964, 23.903], [5.69, 9.58, 22.433], [9.103, 5.516, 18.558], [9.186, 0.52, 23.962], [3.939, 0.194, 22.142], [5.694, 8.216, 23.912], [7.597, 2.784, 19.84], [3.572, 7.728, 16.427], [5.689, 4.329, 22.445], [7.807, 9.007, 18.152], [3.749, 7.716, 19.88], [7.159, 6.258, 18.985], [5.812, 5.329, 17.758], [5.681, 0.52, 23.96], [9.126, 9.4, 20.346], [2.235, 9.353, 20.34], [7.433, 1.666, 23.544], [5.69, 8.858, 20.153], [9.185, 9.579, 22.435], [2.283, 4.095, 20.199], [9.192, 5.772, 23.966], [3.944, 2.915, 21.956], [9.227, 4.169, 20.279], [3.941, 5.442, 22.152], [7.535, 7.355, 15.652], [4.458, 3.439, 17.602], [4.534, 6.128, 19.018], [2.083, 1.555, 20.358], [9.177, 2.963, 23.92], [7.432, 2.913, 21.959], [2.188, 9.584, 22.429], [7.615, 3.872, 18.168], [0.436, 5.44, 22.151], [0.454, 8.104, 19.767], [0.446, 9.829, 18.481], [9.046, 0.148, 18.558], [5.679, 3.629, 20.213], [9.346, 6.87, 20.072], [5.763, 7.05, 16.663], [2.274, 0.297, 18.858], [1.973, 6.876, 19.812], [0.434, 8.165, 21.952], [7.442, 6.92, 23.544], [0.6, 2.98, 19.69], [7.443, 8.164, 21.954], [3.368, 5.758, 16.404], [4.261, 8.987, 15.138], [8.532, 3.384, 16.008], [3.89, 2.986, 15.02], [0.793, 6.275, 15.498], [1.815, 2.51, 13.628], [1.937, 4.09, 16.506], [8.101, 8.237, 11.28], [7.131, 1.022, 19.08], [9.533, 8.354, 15.683], [8.338, 6.278, 12.078], [10.004, 6.757, 13.231], [10.259, 2.712, 12.863], [8.934, 1.959, 14.293], [5.511, 10.32, 14.18], [10.269, 4.268, 14.525], [9.038, 3.7, 9.816], [8.822, 10.408, 14.935], [3.667, 8.861, 18.149], [5.761, 10.149, 17.781]]}, "structure_after_r2SCAN": {"cell_angstrom": [10.5, 10.5, 29.0], "elements": "O O O O O O Si Si Si O O O Si O Si Si Si Si O O O O O Si O O O Si O O Si O O O Si O O O Si O O Si O O O O O Si Si O Si O O O O O Si O O Si O Si O Si Si Si O O Si O O O O Hf Hf O Hf Hf O O Hf O O O Hf O O O O O O O Hf O Hf O O O O O Hf Hf O O O Hf Hf Hf O Hf O Hf O O O Hf O Hf O O O O O Hf O O O O O Hf O O Hf O Hf O O O Hf O O Hf Hf O O O Y O O O La O O O Y O Y O Y O Y Y O La", "tags": "11001100000011010001100001110101101101101100000100001011100001010101011112222112122221212122212121222122211211112112121221211112221211111111221211111111111111111111", "positions_angstrom": [[2.344, 8.226, 16.022], [3.271, 5.422, 10.484], [2.245, 6.961, 5.818], [9.739, 0.756, 5.032], [10.287, 1.866, 10.368], [6.892, 10.208, 10.127], [4.377, 3.445, 6.6], [8.325, 4.834, 6.38], [2.793, 5.748, 6.746], [3.972, 4.904, 5.967], [1.731, 2.239, 8.67], [9.006, 8.667, 5.359], [3.531, 0.444, 11.432], [3.29, 9.491, 12.13], [6.05, 4.673, 8.608], [7.283, 9.256, 11.412], [5.438, 9.182, 6.436], [8.047, 7.608, 6.156], [8.058, 1.578, 6.802], [4.151, 4.049, 12.534], [4.019, 7.9, 10.24], [2.16, 9.079, 7.569], [0.265, 2.458, 6.608], [9.608, 6.411, 8.391], [4.755, 3.789, 8.16], [9.225, 4.028, 11.791], [3.919, 6.811, 12.6], [1.084, 1.14, 9.772], [3.973, 8.956, 5.76], [6.153, 1.131, 15.796], [6.451, 1.424, 6.68], [6.962, 3.912, 9.663], [11.121, 6.834, 17.566], [10.213, 9.863, 7.239], [0.643, 5.593, 13.788], [1.825, 5.122, 12.718], [1.187, 9.284, 5.161], [5.574, 6.076, 9.24], [3.766, 2.703, 13.378], [9.506, 5.06, 7.492], [9.494, 5.823, 9.848], [0.959, 7.437, 16.088], [5.422, 9.258, 8.079], [1.712, 4.614, 7.218], [3.032, 2.526, 6.486], [6.487, 8.022, 6.03], [5.645, 2.652, 5.968], [4.031, 6.472, 9.497], [9.346, 2.083, 5.942], [3.34, 6.514, 8.059], [2.411, 8.58, 6.033], [6.914, 4.845, 7.227], [5.754, 8.795, 12.041], [8.411, 7.38, 7.765], [0.821, 10.039, 9.446], [7.823, 10.123, 12.666], [3.296, 5.366, 12.112], [0.404, 7.352, 8.162], [8.251, 6.157, 5.443], [1.647, 2.975, 7.24], [6.047, 0.08, 5.876], [4.253, 8.204, 11.82], [5.942, 1.275, 8.213], [5.714, 2.673, 15.941], [10.173, 9.781, 5.618], [5.655, 10.477, 9.142], [8.738, 3.546, 5.458], [4.353, 0.302, 10.059], [0.667, 8.96, 8.182], [6.916, 3.704, 15.65], [2.118, 1.161, 11.071], [4.331, 1.356, 12.562], [0.615, 3.838, 17.607], [2.915, 4.008, 22.121], [9.912, 4.002, 22.127], [1.163, -0.134, 21.829], [1.168, 6.591, 23.222], [4.538, 2.574, 19.477], [7.591, 6.688, 13.841], [8.166, 5.117, 21.842], [8.277, 7.723, 19.596], [8.166, -0.132, 21.836], [6.417, 5.448, 23.653], [1.147, 2.588, 21.638], [4.664, 1.338, 23.222], [10.219, 1.405, 19.368], [2.913, 0.198, 23.639], [7.572, 9.303, 15.3], [6.412, 2.636, 23.606], [2.342, 1.85, 17.689], [2.923, 7.891, 23.585], [4.682, 7.84, 21.634], [1.159, 1.34, 23.221], [4.856, 0.797, 18.566], [4.673, 6.593, 23.222], [9.556, 0.815, 16.469], [9.919, 7.889, 23.599], [8.851, 5.565, 16.422], [2.919, 5.452, 23.645], [2.906, 2.638, 23.588], [6.418, 9.253, 22.118], [9.784, 5.238, 18.3], [9.915, 0.193, 23.647], [4.667, -0.132, 21.827], [6.423, 7.89, 23.597], [8.315, 2.462, 19.548], [4.219, 7.462, 16.109], [6.418, 4.002, 22.13], [8.512, 8.659, 17.811], [4.452, 7.427, 19.561], [7.847, 5.925, 18.84], [6.578, 5.072, 17.519], [6.409, 0.193, 23.645], [9.836, 9.11, 20.015], [2.939, 9.064, 20.024], [8.162, 1.339, 23.229], [6.406, 8.578, 19.838], [9.914, 9.252, 22.12], [2.972, 3.805, 19.89], [9.921, 5.446, 23.651], [4.672, 2.589, 21.641], [9.942, 3.853, 19.969], [4.67, 5.115, 21.837], [8.103, 7.261, 15.555], [5.105, 3.257, 17.366], [5.216, 5.831, 18.718], [2.773, 1.263, 20.041], [9.905, 2.636, 23.605], [8.16, 2.586, 21.644], [2.916, 9.257, 22.114], [8.29, 3.563, 17.886], [1.164, 5.114, 21.836], [1.168, 7.817, 19.457], [1.151, 9.536, 18.153], [9.759, -0.162, 18.22], [6.405, 3.325, 19.91], [10.064, 6.579, 19.796], [6.358, 6.882, 16.529], [2.97, 0.02, 18.544], [2.679, 6.593, 19.44], [1.162, 7.839, 21.636], [8.17, 6.593, 23.228], [1.299, 2.674, 19.381], [8.172, 7.838, 21.639], [3.901, 5.542, 15.945], [4.824, 8.72, 14.775], [9.115, 3.103, 15.773], [4.513, 2.794, 14.814], [1.293, 6.096, 15.177], [2.228, 2.557, 13.74], [2.512, 3.852, 16.21], [8.111, 8.006, 10.96], [7.862, 0.696, 18.8], [10.149, 8.208, 15.48], [8.561, 6.18, 12.014], [10.318, 6.702, 13.037], [10.718, 2.694, 12.639], [9.487, 1.726, 13.976], [6.026, 10.192, 14.032], [10.485, 4.191, 14.292], [9.029, 3.623, 9.809], [9.397, 10.192, 14.609], [4.346, 8.597, 17.846], [6.433, 9.871, 17.56]]}, "run_times": ["melt and quench of 2 cells with the learned potential PET-MAD, 64 runs (164 atoms): 2,254 to 5,238 s each on 4 vCPUs (AMD EPYC, Intel Xeon).", "r²SCAN relaxation, 128 runs (164 atoms): 128 to 759 s each on 16 vCPUs (AMD EPYC, Intel Xeon).", "HSE06 single point, 4 runs (164 atoms): 476 to 512 s each on 16 vCPUs (AMD EPYC)."]}